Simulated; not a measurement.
{"property": "adsorption energy", "adsorbate": "O3", "adsorbate_name": "ozone", "adsorbate_formula": "O3", "surface": "bare monoclinic WO₃(001)", "series": ["Adsorption of oxidants on bare monoclinic WO₃(001), changing the oxidant", "Adsorption of O3 on bare oxides, changing the oxide"], "definition": "The energy of the slab with one adsorbate, less those of the relaxed clean slab and the free adsorbate, so that a negative one means binding. It has no zero-point, thermal or spin–orbit term.", "method": "Plane-wave PAW DFT, with a dipole correction and Gaussian smearing of 0.01 eV, extrapolated to none. r²SCAN+rVV10 relaxed the slabs at a cutoff of 570 eV with a shifted 2×2 mesh. rev-vdW-DF2, RPBE-D3, HSE06-D3 and ωB97M-V are self-consistent single points on those structures, at 510 eV (570 for ωB97M-V). D3 is the dftd3 library's, with zero damping for RPBE and Becke–Johnson damping for HSE06. The free adsorbate is in a box, at Γ. The DFT code's cutoffs are the middle of a smooth edge, and its single points have its search for lower electronic states. The slab's runs have no spin, and that with the adsorbate was tested for a magnetic state.", "slab": "The slab was cut from the bulk crystal, with 4 layers of octahedra, of which the lowest 2 are held. Half of the outer W keep their upright O. Its back is bare and relaxed. Its cell has 96 O and 32 W, and one adsorbate on one side, which is 0.92 per nm².", "search": "The learned potential PET-MAD with D3 proposed poses from 80 starts and 24 further moves. DFT took a few steps in 9 trials, and went on to relax 4. The search was for the whole molecule, and didn't look for its reactions, whose products may lie much lower. Starts were put in contact, so a barrier may lie between the gas and a structure here.", "known_errors": "Against 25 measured energies of small molecules on bare MgO, TiO₂ and ZnO, r²SCAN+rVV10 passed our check. It missed them by 0.12 eV on average (20% of their mean), always binding too strongly, and changes between like cases by 0.08 eV (23%). The other methods' errors in the energies were 9% in rev-vdW-DF2, 17% in RPBE-D3, 24% in HSE06-D3 and 19% in ωB97M-V. In 76 adsorptions of molecules on silicon and, less often, its oxide and nitride, mostly weak ones, the mean differences from our values corrected to CCSD(T) were 8% (0.05 eV) for r²SCAN+rVV10, 10% for rev-vdW-DF2, 12% for ωB97M-V, 15% for RPBE-D3 and 17% for HSE06-D3. In 70 random cases, two searches that were at least as thorough as this one differed by over 0.05 eV in five (by up to 1.2 eV, or about 50%), and in a sixth only one of them found a minimum with the molecule whole. So a lower structure is missed in a few per cent or more. In 25 cases, 1.3 to 2 times the area moved the energy by 0.02 eV on average (1%), and 0.19 at most. In 27 cases on nine crystalline faces, a slab half as thick again moved it by 0.01 eV on average (1%) and 0.08 at most, but on rutile TiO₂(110) the thickness moved it by up to 0.3 eV (12%).", "notes": ["The crystal's relaxed lattice is up to 2.5% from the measured one (Acta Cryst. B 25, 1420), and the slab's W planes lie 3 to 4% further apart than in that relaxed crystal."], "adsorption_energy_eV": {"r²SCAN+rVV10": -0.69, "rev-vdW-DF2": -0.5, "RPBE-D3": -0.28, "HSE06-D3": -0.42, "ωB97M-V": -0.56}, "agreement": "The 5 functionals agree on the sign. They span 0.41 eV, or 59% of r²SCAN+rVV10's value.", "log10_of_the_desorption_rate_per_s": {"about": "Only an estimate, which takes the binding energy for the barrier. Its prefactor of 1e16 per second is assumed, and could be off by two or three powers of ten. Each 0.1 eV of error in the energy is about another, and r²SCAN+rVV10 mostly binds too strongly, so the true rate is probably higher, and may lie outside the range. A reaction may come first.", "150 °C": {"r²SCAN+rVV10": 8, "range_over_the_functionals": [8, 13]}, "300 °C": {"r²SCAN+rVV10": 10, "range_over_the_functionals": [10, 14]}}, "in_r²SCAN+rVV10": {"geometry": {"about": "A bond here is a distance within 0.4 Å of the sum of two covalent radii, or 0.3 Å with H.", "binding": "1 of its O is bonded to 1 W of the surface.", "bonds_to_the_surface": {"adsorbate O (which had bonds to 1 O) to surface W (which had bonds to 5 O)": {"ang": [2.44], "bond_index_ICOBI": [0.17]}}, "height_of_its_lowest_O_over_the_outermost_O_ang": 0.05, "its_most_changed_bonds_free_and_adsorbed_ang": {"O–O": [[1.257, 1.294], [1.257, 1.233]]}, "largest_move_in_the_slab_but_for_H_ang": {"O": 0.09}, "shortest_distance_to_its_periodic_images_ang": 8.33}, "parts_of_the_energy_eV": {"straining_the_slab": 0.08, "straining_the_adsorbate": 0.03, "joining_the_two_in_those_shapes": -0.8}, "rVV10's_term_within_the_whole_eV": -0.23, "bader_charges_e": {"net_on_the_adsorbate's_atoms": -0.01, "at_its_closest_bonds_before_and_after": {"adsorbate O (which had bonds to 1 O)": [-0.12, -0.23], "surface W (which had bonds to 5 O)": [3.13, 3.15]}}, "dipole_of_the_free_adsorbate_debye": 0.65, "shift_of_the_vacuum_level_on_adsorption_eV": -0.34, "vibrations": {"about": "Harmonic and unscaled. The slab is fixed. Modes against the surface are rough, and those under 100 cm⁻¹ aren't listed.", "free_per_cm": [1244, 1152, 749], "adsorbed_per_cm": [1282, 1040, 748, 265, 220, 125, 114], "change_of_zero_point_energy_on_adsorption_eV": 0.05}, "other_relaxed_structures": [{"binding": "1 of its O is bonded to 1 W of the surface.", "closest_bonds": ["adsorbate O (which had bonds to 1 O) to surface W (which had bonds to 5 O), 2.42 Å"], "energy_from_the_same_zero_eV": -0.66}], "structure": {"about": "In Å, from the slab's nearest atom, with z along the outward normal.", "cell_ang": [[10.416, 0.0, 0.0], [-0.042, 10.416, 0.0], [0.0, 0.0, 33.0]], "adsorbate": ["O 1.94 0.00 2.86", "O 0.79 0.12 3.27", "O -0.16 0.32 2.41"], "nearest_atoms_of_the_slab": ["W 0.00 0.00 0.00", "O -1.51 -1.05 0.60", "O 2.17 2.63 2.35", "O -1.21 1.47 0.18", "O 1.07 -1.42 0.55", "O 1.40 1.20 0.11", "O 2.53 -2.89 2.37", "O 3.75 -1.10 0.69", "O -2.66 2.29 2.36", "O 3.97 1.48 0.60", "W 2.61 -2.60 0.71", "W 2.49 2.72 0.69", "W -2.62 2.61 0.71"]}}, "orbital_levels_from_the_vacuum_eV": {"about": "A thin slab's edges differ from a thick crystal's, and may be those of either face. An empty level within 1.2 eV of the vacuum is left out.", "r²SCAN+rVV10": {"clean_slab_over_the_whole_zone": {"highest_filled": -8.24, "lowest_empty": -6.9}, "free_adsorbate": {"highest_filled": -8.2, "lowest_empty": -6.0}, "clean_slab_on_the_mesh": {"highest_filled": -8.37, "lowest_empty": -6.31}, "with_the_adsorbate_on_the_mesh": {"highest_filled": -8.04, "lowest_empty": -6.99, "shares_of_those_on_the_adsorbate": [0.0, 0.94]}}, "HSE06": {"clean_slab_over_the_whole_zone": {"highest_filled": -8.99, "lowest_empty": -6.78}, "free_adsorbate": {"highest_filled": -9.38, "lowest_empty": -5.45}, "clean_slab_on_the_mesh": {"highest_filled": -9.12, "lowest_empty": -6.17}, "with_the_adsorbate_on_the_mesh": {"highest_filled": -8.74, "lowest_empty": -6.51, "shares_of_those_on_the_adsorbate": [0.0, 0.95]}}}, "runs_below": "They are those on the slab with its adsorbate, and any that ran out of memory. The references' had like inputs, and are left out with their warnings. The first steps were stopped after six on purpose, which the DFT code can call a failure.", "run_times": ["search for poses with the learned potential PET-MAD-S 1.6.0 and D3 (131 atoms): 1,772 s on 16 vCPUs (AMD EPYC).", "r²SCAN+rVV10 first steps from several poses in the DFT code, 3 runs (131 atoms): 705 to 2,440 s each on 8 vCPUs (Intel Xeon).", "r²SCAN+rVV10 relaxation, 4 runs (131 atoms): 231 to 752 s each on 8 vCPUs (AMD EPYC, Intel Xeon).", "r²SCAN+rVV10 forces at displaced structures, for vibrations, in the DFT code (131 atoms): 3,548 s on 8 vCPUs (Intel Xeon).", "r²SCAN+rVV10 single point, 2 runs (131 atoms): 1,531 to 2,807 s each on 16 vCPUs (Intel Xeon).", "rev-vdW-DF2 and RPBE single points (131 atoms): 121 s on 8 vCPUs (Intel Xeon).", "HSE06 single point (131 atoms): 1,545 s on 16 vCPUs (Intel Xeon).", "ωB97M-V single point (131 atoms): 11,064 s on 16 vCPUs (Intel Xeon)."]}